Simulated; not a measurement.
{"formula": "LiIn2NpBr6", "space_group": "P2_1/c", "property": "electric field gradients and quadrupole couplings", "method": {"name": "r²SCAN+U (U = 1 eV on Np)", "program": "dft", "known_error": "In our tests on 74 crystals, none a known magnet or with a U, 83 quadrupole couplings lay typically 10% from the measured ones, but small ones can be far off, and in four salts with nearly degenerate d orbitals Fe's Mössbauer splittings were mostly 1.6 to 3 times too large."}, "notes": ["The gradients are for atoms at rest. Vzz is the tensor's principal value of largest size. A coupling is the size of eQVzz/h, for the isotope's tabulated quadrupole moment Q (Stone, IAEA, INDC(NDS)-0833, 2021). A site's number counts its element's sites in the structure's order.", "Spin–orbit coupling is left out, which can move the gradients at and beside In and Np. In our tests it moved some heavy elements' by next to nothing, and Bi's in Bi₂Se₃ by over half.", "The gradients are those of the magnetic state, whose order, uneven filling of the orbitals or slight distortion can give a site a gradient or an asymmetry that the structure's symmetry forbids. Where it makes a site's atoms differ, the largest is given. An NQR line leaves out the hyperfine field of that order, which would split it.", "The remaining notes are on the crystal's structure and ground state.", "The ground state's moments on neptunium are the spins alone, without the orbital moments that spin–orbit coupling brings. The real moments on neptunium, and their order, may be quite different, or they may vanish.", "With spin–orbit coupling a gap in r²SCAN+U is usually too narrow, so it needn't be nearer the real one than the gap without.", "r²SCAN+U can choose the wrong magnetic order, or give one to a crystal that really has none."], "caution": "Some of these results are doubtful; see the notes after them.", "values": {"sites": {"Li": {"Vzz_1e21_V_per_m2": 0.012, "asymmetry": 0.93, "isotope": "7Li", "quadrupole_coupling_size_MHz": 0.012, "highest_NQR_line_MHz": 0.007}, "In": {"Vzz_1e21_V_per_m2": -1.66, "asymmetry": 0.39, "isotope": "115In", "quadrupole_coupling_size_MHz": 31.0, "highest_NQR_line_MHz": 5.1}, "Np": {"Vzz_1e21_V_per_m2": null}, "Br1": {"Vzz_1e21_V_per_m2": 5.99, "asymmetry": 0.24, "Vzz_axis": "at 19° to its shortest bond (to Li)", "isotope": "79Br", "quadrupole_coupling_size_MHz": 44.7, "highest_NQR_line_MHz": 22.6}, "Br2": {"Vzz_1e21_V_per_m2": 7.17, "asymmetry": 0.29, "Vzz_axis": "towards a neighbouring Np", "isotope": "79Br", "quadrupole_coupling_size_MHz": 53.5, "highest_NQR_line_MHz": 27.1}, "Br3": {"Vzz_1e21_V_per_m2": -6.63, "asymmetry": 0.73, "Vzz_axis": "at 77° to its shortest bond (to Li)", "isotope": "79Br", "quadrupole_coupling_size_MHz": 49.5, "highest_NQR_line_MHz": 26.9}}}, "structure": {"cell": {"a": 7.466, "b": 7.996, "c": 13.142, "beta": 124.13}, "sites": [["Li", "2a", 0, 0, 0], ["In", "4e", 0.2246, 0.0801, 0.749], ["Np", "2d", 0.5, 0, 0.5], ["Br", "4e", 0.135, 0.1997, 0.451], ["Br", "4e", 0.2626, 0.6906, 0.4552], ["Br", "4e", 0.3421, 0.023, 0.2421]], "relaxed_in": "r²SCAN+U (U = 1 eV on Np)", "starting_structure": "a calculated one from the Alexandria database"}, "ground_state": {"method": "r²SCAN+U", "program": "dft", "energy_above_hull_meV_per_atom": 36, "magnetic_order": "ferromagnetic", "kind_of_order_is_decided_in_this_method": false}, "notes_on_the_results": {"notes": ["In 10²¹ V/m², Vzz comes out as −7.04 (asymmetry 0.34) at Np. That isn't given as a value, since the f shell may be partly filled, and this calculation can't be relied on for which of its orbitals are filled.", "By Löwdin's projections, Br1's p orbital along the axis of Vzz holds 1.78 electrons, and the two across it 1.82 each on average; Br2's p orbital along the axis of Vzz holds 1.77 electrons, and the two across it 1.83 each on average; Br3's p orbital along the axis of Vzz holds 1.85 electrons, and the two across it 1.78 each on average. These counts move charge from anions to cations, so they compare only between sites with like neighbours, and to about 0.03 electron. In our tests an imbalance of under 0.2 electron followed the gradient poorly.", "Where the asymmetry is near 1, Vzz's sign and axis say little.", "The remaining notes are on the crystal's structure and ground state.", "The magnetic order is undecided, since the lowest states are too close to rank with confidence. The spins lie 7.5 Å or more apart and hardly couple, so they would be paramagnetic at all but the lowest temperatures.", "The electrons with a U may settle in several states, and this is the lowest that a search found in this cell."]}, "run_times": {"this_property": ["r²SCAN+U single point with electric field gradients (20 atoms, 72 k-points, spin-polarised): 57 s on 16 vCPUs (Intel Xeon).", "r²SCAN+U single point (20 atoms, 72 k-points, spin-polarised): 1.9 min on 16 vCPUs (Intel Xeon).", "Together these used 46 vCPU-minutes."]}}